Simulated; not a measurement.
{"formula": "Sc2Bi", "space_group": "P4/nmm", "property": "magnetic ground state among collinear orders", "method": {"name": "r²SCAN", "program": "dft", "known_error": "On metals with no moment on V to Ni or in an f shell in our tests, it told rightly whether a magnet has a net moment or is an antiferromagnet in 4 of 7, gave moments to 7 of 18 that have no magnetic order, and made weak magnets' moments several times too large. Its competing phases and elements may have used one too. Put on one zero, their energies agreed within 0.13 meV per atom in nine of ten, but about one magnetic run in fifty ended in another state."}, "notes": ["The moments are spins alone, and a site's is that within a sphere whose radius is about 0.4 of its atom's shortest bond.", "A label such as Sc1 counts that element's sites, in the structure's order.", "The values with spin–orbit coupling rest on a further run, with no atom moved and the spins started along c. All the others leave it out.", "The polarisation is averaged over about 0.1 eV.", "r²SCAN can give a metal moments that are too large, or that the real one lacks, and can choose the wrong order."], "caution": "Some of these results are doubtful; see the notes after them.", "structure": {"origin_choice": 2, "cell": {"a": 4.296, "c": 7.986}, "sites": [["Sc", "2a", 0.75, 0.25, 0], ["Sc", "2c", 0.25, 0.25, 0.3389], ["Bi", "2c", 0.25, 0.25, 0.7158]], "relaxed_in": "r²SCAN", "starting_structure": "a calculated one from the Open Quantum Materials Database"}, "values": {"magnetic_order": "ferromagnetic", "kind_of_order_is_decided_in_this_method": false, "net_moment_μB_per_formula_unit": 0.47, "magnetisation_T": 0.075, "site_moments_μB": {"Sc1": 0.37}, "spin_polarisation_at_fermi_level_percent": 11, "with_spin_orbit": {"sizes_of_spin_moments_μB": {"Sc": {"from": 0.04, "to": 0.36}}, "net_spin_moment_μB_per_formula_unit": 0.43}, "without_it_on_the_same_k_points": {"sizes_of_spin_moments_μB": {"Sc": {"from": 0.04, "to": 0.36}}, "net_spin_moment_μB_per_formula_unit": 0.42}, "list_of_orders": [{"order": "parallel spins", "energy_meV_per_magnetic_atom": 0}, {"order": "spins opposed in none of the Sc1–Sc1 pairs at 3.04 Å, none at 4.30 Å and all at 7.99 Å", "energy_meV_per_magnetic_atom": 2.4}, {"order": "spins opposed in 1/4 of the Sc1–Sc1 pairs at 3.04 Å, half at 4.30 Å and none at 7.99 Å", "energy_meV_per_magnetic_atom": 18.5}, {"order": "spins opposed in half of the Sc1–Sc1 pairs at 3.04 Å, half at 4.30 Å and all at 7.99 Å", "energy_meV_per_magnetic_atom": 26}]}, "ground_state": {"method": "r²SCAN", "program": "dft", "energy_above_hull_meV_per_atom": 0}, "notes_on_the_results": {"notes": ["By their coarse meshes of k-points, the list's energies can be several meV off.", "The magnetic order is undecided, since the lowest states are too close to rank with confidence. One of them has opposed spins and no net moment, and the values are for another.", "This is the lowest state found from ten collinear starts. The list's distances and energies, per magnetic atom, are from rougher runs with fewer k-points, on the structure relaxed from parallel spins. With the full k-points, and relaxed only where that promised a gain, the best other state lies 3.4 meV per magnetic atom higher. The list leaves out further states, from +26 up. The atoms that count as magnetic here are half of the Sc."]}}